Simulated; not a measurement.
{"formula": "Rb3(AsF6)F", "space_group": "P4/mbm", "property": "Bader charges", "method": {"name": "r²SCAN, with Bader's analysis of the density", "program": "our DFT code", "known_error": "In our tests on over 100 crystals, our DFT code's and VASP's mean charges of an element differed by 0.01 e in the median, and by about 0.3 e at most, in perchlorates, where our DFT code's match a calculation with all the electrons."}, "notes": ["Sites are numbered by element in the order of the structure's list, and are given only where an element's atoms differ by 0.05 e or more.", "A Bader charge is not an oxidation state: in a salt it's usually smaller, and in an alloy it also counts how the atoms share the space.", "Our own script averages the atoms' charges, and gives any maximum of the density on a bond between two like atoms of a non-metal or metalloid to those atoms.", "The remaining notes are on the crystal's structure and ground state.", "r²SCAN can choose the wrong magnetic order, or give one to a crystal that really has none."], "caution": "The crystal's structure or ground state is in some doubt; see the notes after the results.", "values": {"mean_charges_e": {"Rb": 0.91, "As": 2.53, "F": -0.75}, "charges_of_unlike_sites_e": {"F1": -0.89, "F2": -0.73, "F3": -0.73}, "mean_basin_volumes_Å3": {"Rb": 25.8, "As": 7.7, "F": 15.9}}, "structure": {"cell": {"a": 8.103, "c": 5.972}, "sites": [["Rb", "2a", 0, 0, 0], ["Rb", "4h", 0.1892, 0.6892, 0.5], ["As", "2d", 0, 0.5, 0], ["F", "2b", 0, 0, 0.5], ["F", "4g", 0.1649, 0.6649, 0], ["F", "8k", 0.3856, 0.8856, 0.2286]], "relaxed_in": "r²SCAN", "starting_structure": "a calculated one from the Alexandria database"}, "ground_state": {"method": "r²SCAN", "program": "our DFT code", "energy_above_hull_meV_per_atom": 83, "magnetic_order": "antiferromagnetic"}, "notes_on_the_results": {"notes": ["The remaining notes are on the crystal's structure and ground state.", "Where a spin is spread over several atoms, as here, the gap in r²SCAN was typically about half of HSE06's in our tests."]}, "run_times": {"this_property": ["Our DFT code, r²SCAN single point with Bader charges (44 atoms, 64 k-points, spin-polarised): 56 s on 16 vCPUs (Intel Xeon)."]}}